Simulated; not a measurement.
{"film": "amorphous In–Ga–Zn oxide (In:Ga:Zn = 1:1:2)", "defect": "one added H", "method": "Plane-wave PAW DFT in VASP 6.6.1, with the potentials In_d, Ga_d_GW, Zn, O and H, at 450 eV, in a periodic amorphous cell of about 72 metal atoms, made self-consistent at the one k-point (¼, ¼, ¼). Each run begins with a rough one in PBEsol, which in a charged cell gives a BRMIX warning, as it starts from neutral atoms. Every run is a single point at a structure that r²SCAN relaxed in our DFT code, in a cell that a learned potential had quenched. A defect's structure is a minimum from a search about one site. It needn't be the lowest there, nor its charge the stable one. The cell has one defect for about 100 O, and a uniform background cancels any charge. Its O are matched to the perfect film's by the least movement, which also names any vacant site, and a distance from the defect is from the nearest of that site and its H. r²SCAN and LAK are meta-GGAs, and HSE06 is a screened hybrid. A shift is a core electron's binding energy, as XPS sees it, less its element's mean in the perfect cell. An initial-state shift has no hole, and is that of the depth of r²SCAN's 1s level, for the metals too. A shift with the hole comes from the cost in total energy of taking an electron from one atom's O 1s, In 3d, Ga 2p or Zn 2p shell and out of the cell, while the valence electrons relax, without spin, and the atoms and the other core electrons are held. That cost less the 1s level's depth is set against its mean over eight O, or two atoms of that metal, drawn at random from the perfect cell, and the difference is added to the initial-state shift. A defect's cell is aligned with the perfect one on the levels of the half of the atoms that lie furthest from the defect. The atoms described are any hydroxyl's O, the nearest metal to any H on metal and, where electrons are trapped, the nearby metal or pair of metals whose spheres gain most s electrons in r²SCAN. Beside an H, those must also match the metals that hold the electrons in our DFT code. If that leaves no O or no metal, the most changed one is added, which is that within 4 Å whose 1s level the defect moves most, up or down. In, Ga and Zn count as bonded to O within 2.65, 2.35 and 2.5 Å, and to H within 2.45, 2.2 and 2.25, and H to O within 1.3.", "film's_making": "The film is modelled by 8 cubic, periodic and stoichiometric cells of 162 atoms, with no surface and no hydrogen of their own. A learned potential cooled each from a melt, at 30 K/ps from 1,900 to 700 K, at no pressure. Most compositions were cooled more slowly, but those like this one then tend to crystallise. r²SCAN relaxed the cells to zero pressure, though a cube keeps a shear stress of about 1 GPa, and aged them: it put a vacancy (neutral, and +2) or a proton at each O, or a hydride beside each metal atom, relaxed, undid that and relaxed again, and kept any form that was over 0.04 eV lower with no O–O or metal–metal bond. A wider search can still find lower ones. A sputtered or ALD film isn't made so, and its structure may differ.", "known_errors": "An initial-state shift can have the wrong sign beside a defect: in our first 450 or so defects, r²SCAN's hole added 0.4 to 1.0 eV at a hydroxyl, and took 0.3 to 1.0 eV from a metal with trapped electrons, 0.2 ± 0.1 from a hydride's metal and 0.1 ± 0.2 from an O beside a vacancy. Beside a charged defect that was alone, with no free carriers, the shifts would be roughly 0.2 eV higher for each positive charge and lower for each negative one, which can be 100% of them, and that isn't added. The few drawn atoms leave the zero of the shifts with a hole unsure by about 0.04 eV, or 8% of a shift of 0.5 eV. In five defects' cells, a cutoff of 600 eV or four k-points moved r²SCAN's shifts by at most 0.01 eV, or 2% of their mean size. Between gases, such shifts were within about 5% of those of PySCF with all electrons, though each metal had only two or three gases. No larger cell was tried, and no second code has repeated a film.", "lab_check": "Against hydroxyls' measured O 1s shifts in eight crystalline hydroxides and oxyhydroxides, r²SCAN's were 14% (0.16 eV) off on average, mostly too small, which passes our bar of 25%. LAK's and HSE06's were 12% off. In amorphous InGaZnO₄, ZnGa₂O₄ and ZnAl₂O₄, seven separations of O 1s from a metal's line, less the same in that metal's own oxide, were 92% (0.23 eV) off in r²SCAN, which misses that bar, though the sources themselves scatter by 0.1 to 0.3 eV. The shifts of metal–metal bonds in GaSe and InSe had the right sign and were 33% too small, but are too few for a test. No shift at a vacancy or a hydride was checked.", "series": "XPS shifts: added H atoms in amorphous In–Ga–Zn oxide (In:Ga:Zn = 1:1:2)", "cell": {"name": "cell 6, site 156", "atoms_with_no_defect": "In18 Ga18 Zn36 O90", "side_Å": 12.8, "film's_density_g/cm³": 5.67}, "charge": "−1", "hydrogen_is": "a hydroxyl", "atoms_within_4_Å_of_the_defect_or_described_below,_by_their_numbers_in_this_cell,_xyz_in_Å": "H 162: 0.00 0.00 0.00; O 129: 0.31 0.15 0.92; O 147: -0.62 -0.53 -1.76; Zn 46: 0.89 -1.58 1.60; Ga 22: 1.61 1.71 1.04; Ga 19: -1.43 1.13 -2.01; O 144: 0.44 2.73 -0.02; O 112: 2.80 0.37 0.20; O 98: -2.31 1.71 -0.51; Zn 40: -1.35 2.51 0.92; Ga 25: 2.63 -0.94 -1.09; O 110: 2.02 -2.36 0.07; In 8: -1.66 0.40 2.62; O 75: -0.80 -1.59 2.63; Ga 26: -1.49 -2.17 -1.82; O 95: 2.12 -0.41 -2.69; O 151: -0.83 -3.39 -0.68; O 156: -0.08 2.08 -2.89; Zn 63: 0.50 -0.92 -3.52; Ga 35: 0.98 3.09 -1.75; O 88: 1.58 1.78 2.90", "about_this_form": ["Its H is bonded as at charge +1, and metals nearby trap the two further electrons. Except in Ga-rich films with no In, such forms nearly always lie over their site's form at +1 in HSE06, even with the Fermi level at the conduction edge."], "atoms": [{"line": "O 1s of atom 129", "is": "a hydroxyl's O", "neighbours_(and_how_many_O_each_metal_has)": "Zn at 1.95 Å (4 O), Ga at 2.04 Å (5 O), In at 2.62 Å (4 O); H at 0.981 Å", "from_the_defect_Å": 0.98, "in_the_perfect_film": "Zn at 1.93 Å (4 O), In at 2.13 Å (6 O), Zn at 2.15 Å (5 O), In at 2.45 Å (5 O)", "moved_from_there_Å": 3.17, "initial-state_shift_in_r²SCAN_eV": 0.52, "of_which_the_change_from_the_perfect_film_eV": 0.94, "shift_with_the_hole_eV": {"r²SCAN": 1.16, "LAK": 1.26, "HSE06": 1.15}}, {"line": "In 3d of atom 8", "is": "a metal with a share of the trapped electrons", "neighbours": "O at 2.16, 2.23, 2.34 and 2.62 Å; nearest metal Zn at 2.73 Å", "from_the_defect_Å": 3.13, "in_the_perfect_film": "O at 2.12, 2.13, 2.15, 2.21, 2.34 and 2.35 Å; nearest metal Zn at 2.96 Å", "moved_from_there_Å": 1.01, "s_electrons_gained_in_r²SCAN": 0.23, "initial-state_shift_in_r²SCAN_eV": 0.39, "of_which_the_change_from_the_perfect_film_eV": 0.27, "shift_with_the_hole_eV": {"r²SCAN": -0.18, "LAK": -0.19, "HSE06": -0.24}}], "other_atoms_within_4_Å": {"columns": "the atom (and its neighbours), its distance from the defect in Å, its initial-state shift in r²SCAN, and the change in that from the perfect film, in eV", "rows": ["O 147 (Ga2Zn) 1.94 -0.04 0.20", "Zn 46 (4 O) 2.42 0.51 -0.37", "Ga 22 (5 O, was 4 O) 2.57 -0.17 -0.20", "Ga 19 (4 O) 2.71 -0.27 0.09", "O 144 (Ga2Zn) 2.77 0.09 -0.22", "O 112 (InGa2Zn, was Ga2Zn2) 2.83 0.34 -1.02", "O 98 (GaZn2) 2.92 -0.46 0.05", "Zn 40 (3 O, was 4 O) 2.99 0.38 0.90", "Ga 25 (4 O) 3.00 0.40 -0.40", "O 110 (Ga2Zn2) 3.11 1.22 -0.01", "O 75 (In2Zn2) 3.18 -0.06 -0.55", "Ga 26 (4 O) 3.20 -0.26 0.02", "O 95 (GaZn2) 3.45 -0.13 -0.05", "O 151 (GaZn2, was InGaZn2) 3.55 -0.28 -0.16", "O 156 (Ga2Zn) 3.56 0.10 0.18", "Zn 63 (4 O, was 5 O) 3.67 0.00 0.23", "Ga 35 (4 O) 3.68 0.35 0.16", "O 88 (GaZn2) 3.76 -0.14 -0.12"]}, "initial-state_shifts_in_r²SCAN_of_the_cell's_89_O_other_than_a_hydroxyl's": {"mean_change_from_the_perfect_film_of_the_10_within_4_Å_eV": -0.17, "greatest_eV": {"here": 1.22, "at_the_same_sites_in_the_perfect_film": 1.36}, "number_over_+0.8_eV": {"here": 3, "at_the_same_sites_in_the_perfect_film": 3}}, "rough_addition_to_the_shifts_beside_the_defect_if_it_were_alone,_with_no_background_or_free_carriers,_as_a_point_charge_in_the_film's_calculated_static_permittivity_eV": -0.23, "mean_seconds_for_one_hole_on_16_vCPUs,_with_the_last_two_starting_from_r²SCAN's_orbitals": {"the start in PBEsol": 244, "r²SCAN": 354, "LAK": 396, "HSE06": 2528}, "run_times": ["r²SCAN ground state, with core levels and field gradients, in VASP, 2 runs (162 to 163 atoms): 575 to 620 s each on 16 vCPUs (AMD EPYC).", "single points with a core hole in r²SCAN, then LAK, then HSE06, in VASP, 2 runs (163 atoms): 3,292 to 3,755 s each on 16 vCPUs (AMD EPYC, Intel Xeon).", "LAK ground state, with core levels and field gradients, in VASP (163 atoms): 856 s on 16 vCPUs (AMD EPYC).", "HSE06 ground state, with core levels and field gradients, in VASP (163 atoms): 2,485 s on 16 vCPUs (Intel Xeon)."]}